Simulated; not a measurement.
{"fragment": "CH2OH", "formula": "CH3O", "face": "CoSi₂(111)", "about": "Part of a network of reactions for the thermal atomic layer deposition of CoSi2 on itself. The slab was cut from the crystal at rev-vdW-DF2's lattice (a = 5.349 Å), and is 10.7 Å thick, with its lowest 50% of atoms held and Si outermost. In rev-vdW-DF2 it had the lowest surface energy of 18 endings of 9 low-index faces that aren't polar, each in its smallest cell, at chemical potentials midway between those of the film's equilibria with its two neighbouring solids. In rev-vdW-DF2's tests of this slab with Cl, CO and an adatom, a finer k-mesh than the energies' moved an energy of adsorption by up to 0.02 eV (1.6%), a wider cell (where the site was the same) by 0.01 eV (1.2%), and more held layers by 0.09 eV (7.5%), where the percentages are of those energies' mean size.", "method": "Plane-wave PAW DFT. rev-vdW-DF2 made the structures and vibrations, from starts that learned potentials proposed, and r²SCAN+rVV10, optB88-vdW and RPBE are single points on those structures. optB88-vdW is close kin to rev-vdW-DF2, so their agreement shows little, and RPBE has no dispersion, so it binds large fragments too weakly. A star marks what is adsorbed. Each fragment is alone in its cell on a clean face, where a film that grows is crowded and rough. Energies are electronic, with no zero-point energy unless they say so. The slab is Co36Si72, with its lowest 54 atoms held, in a cell of 1.12 nm² by 27.5 Å, with a dipole correction. Its k-mesh is 2×2 shifted for structures and 3×3 shifted for energies, which are extrapolated from a Gaussian smearing of 0.2 eV. Each energy had a search for lower electronic states. rev-vdW-DF2's also tested for a magnet, and the other methods have spin only where it found one. Free molecules and solids were relaxed in rev-vdW-DF2 too, in cells and meshes of their own, and each method has one cutoff for them and the slab. Atoms count as bonded within 1.22 times the sum of their covalent radii plus 0.1 Å, and hollows of different stacking aren't told apart. Wavenumbers are with the slab held still, so by the reduced mass the stretch of a bond to one of its atoms is too low, by up to about half where that atom is much the lighter.", "search": "The learned potential PET-MAD relaxed 40 starts, which were made by docking it at random sites. It then tried 16 changes to the lowest. Another learned potential relaxed 96 more starts. DFT relaxed 5 of the proposed structures.", "known_errors": ["Against 9 binding energies of H, O and small molecules on Ru, Rh and Ir, derived from measurements, the mean absolute error was 0.33 eV (29% of the mean size) in rev-vdW-DF2, 0.49 (43%) in r²SCAN+rVV10, 0.33 (29%) in optB88-vdW and 0.29 (25%) in RPBE. In rev-vdW-DF2, all of them were too strong. RPBE's error is mostly that of NH₃ and two alkanes, which it binds too weakly or not at all. In rev-vdW-DF2, 7 differences between them of over 0.2 eV (0.61 on average) were 25% off, and 100% had the right sign. So rev-vdW-DF2 missed our pass mark (0.2 eV and 25%, with differences under 50% off and 85% right in sign). Trends between faces are barely tested. No measured case had a halogen, a precursor or a large ligand, or was on Mo or a compound.", "A random 75 early fragments were searched again, about three times as hard and from another seed. In rev-vdW-DF2 that found a state over 0.1 eV lower (3% of a mean formation energy) in 6 of them, by at most 0.8 eV. The larger ones among them had had about 50 to 65 starts on PET-MAD, where later ones have 112."], "formation_energy_eV": {"reaction": "CH4(g) + H2O(g) → CH2OH* + 1.5 H2(g)", "rev-vdW-DF2": 1.14, "r²SCAN+rVV10": 1.16, "optB88-vdW": 1.1, "RPBE": 1.72, "range": "0.62 eV, 48% of their mean size (0.06 eV without RPBE)", "signs": "agree"}, "in_rev-vdW-DF2": {"bonded": "C to 1 Si", "bonds_to_the_slab_Å": {"C1–Si(s)": [1.96]}, "own_bonds_Å": {"C1–H2": 1.11, "C1–H3": 1.1, "C1–O4": 1.41, "O4–H5": 0.98}, "bader_charge_e": -0.52, "bader_charges_e": {"C1": -0.07, "H2": 0.02, "H3": 0.04, "O4": -1.04, "H5": 0.53}, "work_function_eV": {"clean": 5.15, "with_it": 5.18}, "largest_move_of_a_slab_atom_Å": 0.06, "poses_and_their_eV_above_it_on_the_structures_mesh": [["C to 1 Si", 0.0], ["C to 1 Si", 0.12], ["C to 1 Co and 1 Si; O to 1 Si", 0.25], ["C to 1 Co; O to 1 Si", 0.28]], "structure_Å": "C1 0.00 0.00 2.00; H2 -0.87 -0.62 2.30; H3 0.92 -0.48 2.36; O4 -0.04 1.30 2.54; H5 -0.85 1.75 2.22; Si(s) 0.05 -0.03 0.04"}, "run_times": ["a search for a fragment's poses with the learned potential PET-MAD (113 atoms): 272 s on 16 vCPUs (AMD EPYC).", "relaxations with a learned potential, and not DFT (113 atoms): 9 s on one shared H100.", "rev-vdW-DF2 relaxation of a slab, 6 runs (108 to 113 atoms): 32 to 124 s each on 16 vCPUs (AMD EPYC).", "rev-vdW-DF2 single point on a slab, with a search for lower electronic states, 3 runs (108 to 113 atoms): 19 to 448 s each on 16 vCPUs (AMD EPYC).", "r²SCAN+rVV10 single point on a slab, with a search for lower electronic states, 2 runs (108 to 113 atoms): 115 to 265 s each on 16 vCPUs (AMD EPYC).", "optB88-vdW single point on a slab, with a search for lower electronic states, 2 runs (108 to 113 atoms): 45 to 98 s each on 16 vCPUs (AMD EPYC).", "RPBE single point on a slab, with a search for lower electronic states, 2 runs (108 to 113 atoms): 34 to 67 s each on 16 vCPUs (AMD EPYC).", "rev-vdW-DF2 force constants of an adsorbate by finite differences in the DFT code (113 atoms): 624 s on 16 vCPUs (AMD EPYC)."]}